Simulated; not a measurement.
{"series": "SiBr2Cl2*, on the clean faces of conductors", "what_changes": "the face", "about": "These values are gathered from the members' own records, and the series may have further members that aren't given here. A pair of members is compared in the methods that have both. The methods disagree on it if two put it in opposite orders, each by more than any stated margin, and it's otherwise too close to tell if one is within that margin. Signs are counted likewise. A percentage is null where the mean size is within the margin. Agreement between methods doesn't show that they're right.", "quantities": [{"quantity": "the energy of SiBr2Cl2(g) → SiBr2Cl2*, in eV", "methods_and_checks": ["Plane-wave PAW DFT. rev-vdW-DF2 made the structures and vibrations, from starts that learned potentials proposed, and r²SCAN+rVV10, optB88-vdW and RPBE are single points on those structures. optB88-vdW is close kin to rev-vdW-DF2, so their agreement shows little, and RPBE has no dispersion, so it binds large fragments too weakly. A star marks what is adsorbed. Each fragment is alone in its cell on a clean face, where a film that grows is crowded and rough. Energies are electronic, with no zero-point energy unless they say so. Against 9 binding energies of H, O and small molecules on Ru, Rh and Ir, derived from measurements, the mean absolute error was 0.33 eV (29% of the mean size) in rev-vdW-DF2, 0.49 (43%) in r²SCAN+rVV10, 0.33 (29%) in optB88-vdW and 0.29 (25%) in RPBE. In rev-vdW-DF2, all of them were too strong. RPBE's error is mostly that of NH₃ and two alkanes, which it binds too weakly or not at all. In rev-vdW-DF2, 7 differences between them of over 0.2 eV (0.61 on average) were 25% off, and 100% had the right sign. So rev-vdW-DF2 missed our pass mark (0.2 eV and 25%, with differences under 50% off and 85% right in sign). Trends between faces are barely tested. No measured case had a halogen, a precursor or a large ligand, or was on Mo or a compound."], "members": [{"member": "C49-TiSi₂(021)", "rev-vdW-DF2": -0.41, "r²SCAN+rVV10": -0.42, "optB88-vdW": -0.53, "RPBE": 0.22}, {"member": "C54-TiSi₂(111)", "rev-vdW-DF2": -0.44, "r²SCAN+rVV10": -0.45, "optB88-vdW": -0.56, "RPBE": 0.24}, {"member": "C54-TiSi₂(131)", "note": "In DFT 4 of its 5 starts didn't stay whole, and the lowest of those became SiBrCl2* + Br*, so this minimum may be a high and short-lived one, whose energy is no guide to how strongly the face binds it.", "rev-vdW-DF2": -0.88, "r²SCAN+rVV10": -0.86, "optB88-vdW": -0.98, "RPBE": 0.18}, {"member": "HfSi(210)", "rev-vdW-DF2": -0.84, "r²SCAN+rVV10": -0.84, "optB88-vdW": -0.92, "RPBE": 0.13}, {"member": "Mo₅Si₃(110)", "rev-vdW-DF2": -0.47, "r²SCAN+rVV10": -0.5, "optB88-vdW": -0.59, "RPBE": 0.26}, {"member": "NbSi₂(10-12)", "rev-vdW-DF2": -0.47, "r²SCAN+rVV10": -0.48, "optB88-vdW": -0.59, "RPBE": 0.25}, {"member": "TaSi₂(10-12)", "rev-vdW-DF2": -0.48, "r²SCAN+rVV10": -0.49, "optB88-vdW": -0.59, "RPBE": 0.25}, {"member": "TiSi(210)", "rev-vdW-DF2": -0.72, "r²SCAN+rVV10": -0.72, "optB88-vdW": -0.82, "RPBE": 0.18}, {"member": "ZrSi₂(021)", "rev-vdW-DF2": -0.45, "r²SCAN+rVV10": -0.46, "optB88-vdW": -0.56, "RPBE": 0.33}, {"member": "hexagonal MoSi₂(10-11)", "rev-vdW-DF2": -0.5, "r²SCAN+rVV10": -0.51, "optB88-vdW": -0.62, "RPBE": 0.26}, {"member": "tetragonal MoSi₂(110)", "rev-vdW-DF2": -2.28, "r²SCAN+rVV10": -2.1, "optB88-vdW": -2.31, "RPBE": -0.76}, {"member": "tetragonal MoSi₂(112)", "rev-vdW-DF2": -0.49, "r²SCAN+rVV10": -0.51, "optB88-vdW": -0.6, "RPBE": 0.23}, {"member": "tetragonal WSi₂(112)", "rev-vdW-DF2": -0.48, "r²SCAN+rVV10": -0.5, "optB88-vdW": -0.6, "RPBE": 0.26}], "agreement": {"margin": 0.05, "all methods but RPBE": {"on_each_member's_sign": {"agree": 13, "disagree": 0}, "on_each_pair's_order": {"agree": 48, "disagree": 0, "too_close_to_tell": 30}}, "all methods": {"on_each_member's_sign": {"agree": 1, "disagree": 12}, "on_each_pair's_order": {"agree": 35, "disagree": 0, "too_close_to_tell": 43}}, "r²SCAN+rVV10 against rev-vdW-DF2": {"on_each_member's_sign": {"agree": 13, "disagree": 0}, "on_each_pair's_order": {"agree": 48, "disagree": 0, "too_close_to_tell": 30}, "mean_difference": 0.00538, "mean_absolute_difference_as_percent_of_the_mean_size": 3.7, "mean_absolute_difference_in_changes_between_members_as_percent_of_their_mean_size": 9.9}, "optB88-vdW against rev-vdW-DF2": {"on_each_member's_sign": {"agree": 13, "disagree": 0}, "on_each_pair's_order": {"agree": 48, "disagree": 0, "too_close_to_tell": 30}, "mean_difference": -0.105, "mean_absolute_difference_as_percent_of_the_mean_size": 15.3, "mean_absolute_difference_in_changes_between_members_as_percent_of_their_mean_size": 5.8}, "RPBE against rev-vdW-DF2": {"on_each_member's_sign": {"agree": 1, "disagree": 12}, "on_each_pair's_order": {"agree": 35, "disagree": 0, "too_close_to_tell": 43}, "mean_difference": 0.842, "mean_absolute_difference_as_percent_of_the_mean_size": 122.8, "mean_absolute_difference_in_changes_between_members_as_percent_of_their_mean_size": 56.4}}}]}